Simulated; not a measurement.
{"material": "amorphous SiO₂/largely crystalline HfO₂ with an oxide layer of 75% Zr and 25% B", "family": "dipole layers between amorphous silica and largely crystalline hafnia", "design": {"dopant": "B", "codopant": "Zr", "share": 75}, "added_cations_1e14_per_cm2": {"B": 1.81, "Zr": 5.44}, "method": "Learned potentials made this structure. NEP89 quenched the two films, and PET-MAD relaxed them, and then, with every mass set to 25 u, melted the middle of the stack at 5000 K, held it at 3200 K for 4.5 ps, cooled it to 1400 K in 9 ps and then to 100 K, and relaxed it. r²SCAN at 500 eV (PAW, Γ point, dipole correction) then relaxed it for up to 12 steps, towards 0.12 eV/Å. Atoms tagged 0 stayed where the potentials put them, and those tagged 2 moved as one body. The undoped stacks' and crystalline oxides' values were calculated beforehand in the DFT code, with the same PAW files. A threshold shift is the vacuum step of a blank, which is the same stack with a layer of HfO₂, less this stack's.", "check_against_measurements": "This method missed its check: for six elements, differences between mean shifts were 0.32 V off, where 0.25 was allowed and predicting no change gives 0.44. That supports a large change's direction, and not its size. The other quantities are unchecked. No measured shift was compared for B. No measured shift was compared for Zr.", "limits": "There is no silicon channel, gate metal or fixed charge, and the layer was put at the interface by hand. The potentials have no explicit long-range electrostatics. PET-MAD's energies favour large dipoles more than r²SCAN's do, so it probably exaggerates differences between layers. The slab's free faces can set its gap. The melt's height is fixed by an assumed volume for each oxide, which the added thickness mostly repeats.", "note": "This is one small glass. Its step scatters from glass to glass by 0.6 to 1.2 V, depending on the layer, so only the mean of many is a prediction. A state's shares are as the DFT code divides it among the atoms, and another division would give other shares.", "zero_of_the_shifts": "The blank only adds HfO₂ to HfO₂, which should shift nothing, yet its vacuum step lies 0.26 ± 0.05 V from that of the stack with no layer, for an unknown cause. So the zero of these shifts is unsure by about that much, and those from the blank were mostly more negative than the measured ones. This layer's mean shift is negative from the blank and positive from the stack with no layer, so the calculation doesn't show which way it moves a threshold.", "threshold_shift_of_all_cells_V": {"mean": -0.106, "standard_error": 0.074, "cells": 128, "mean_from_the_stack_with_no_layer": 0.158}, "r2SCAN": {"vacuum_step_hafnia_less_silica_eV": -1.065, "slab_gap_eV": 4.248, "highest_filled_state_shares": {"O": 0.95, "Si": 0.0, "Hf": 0.04, "Zr": 0.0, "B": 0.0}, "lowest_empty_state_shares": {"O": 0.32, "Si": 0.02, "Hf": 0.01, "Zr": 0.65, "B": 0.0}, "threshold_shift_V": -0.479, "largest_force_left_eV_per_angstrom": 0.117, "dopants": {"B": {"effective_coordination_number": 2.96, "oxygen_bond_angstrom": 1.373, "share_of_its_oxygens_on_Si": 0.0, "share_of_its_oxygens_on_Hf": 0.67}, "Zr": {"effective_coordination_number": 5.13, "oxygen_bond_angstrom": 2.076, "share_of_its_oxygens_on_Si": 0.37, "share_of_its_oxygens_on_Hf": 0.56}}, "Si_O_Si_bridges": 44, "oxygens_on_one_Si": 9, "O_O_bonds": 0}, "structure_from_the_learned_potentials": {"cell_angstrom": [10.5, 10.5, 29.0], "elements": "O Si Si Si O O O Si O O O O O O O Si O O Si Si O O Si O O Si O O Si O Si O Si O Si O O O Si O O O O O Si Si O O O Si O O O O Si O O Si O O O O O Si O Si O Si Si Si O O O O O Hf O Hf O O Hf Hf Hf Hf Hf O O O Hf O O O O Hf O Hf O O O O O O O O O O O O O Hf O Hf Hf O Hf Hf O O O O Hf Hf O O O Hf O O Hf O Hf Hf Hf O O O Hf O O O O Hf O O O Zr O Zr O O O O O Zr Zr O Zr B B O O O O Zr O O O", "tags": "11101010011010101100010010001110100001111110111101101010100001010011101011112111111121212122222122121222122212212221111121112221112222112212212111111111111111111111111", "positions_angstrom": [[1.692, 10.186, 12.23], [6.265, 10.087, 10.241], [1.961, 8.555, 11.806], [6.634, 8.382, 7.626], [5.92, 2.689, 11.138], [3.826, 2.789, 8.94], [7.575, 0.349, 10.776], [9.465, 2.589, 8.393], [0.504, 2.255, 7.929], [1.278, 7.708, 13.065], [1.226, 8.038, 10.458], [0.215, 10.23, 7.887], [5.823, 9.246, 11.529], [9.564, 5.928, 6.206], [5.05, 0.636, 9.913], [0.152, 10.073, 6.251], [0.649, 2.869, 11.159], [7.17, 4.946, 11.39], [8.408, 1.641, 5.956], [4.251, 2.934, 7.401], [5.741, 6.997, 7.627], [1.024, 1.789, 13.34], [5.97, 5.375, 7.548], [7.142, 5.053, 6.484], [5.586, 6.951, 10.35], [5.689, 0.572, 6.218], [8.088, 7.968, 7.082], [10.138, 7.206, 8.516], [0.92, 1.26, 11.644], [3.912, 4.01, 13.644], [5.935, 5.381, 10.434], [8.391, 1.663, 7.591], [3.503, 3.993, 12.079], [6.766, 9.087, 9.068], [2.854, 0.858, 6.264], [1.548, 0.157, 5.592], [4.211, 0.313, 5.548], [1.311, 0.792, 10.096], [10.357, 7.157, 10.17], [5.507, 7.02, 12.916], [4.563, 4.792, 11.118], [9.362, 2.643, 14.933], [2.161, 4.834, 11.848], [4.683, 4.481, 7.101], [2.116, 7.571, 14.555], [0.245, 3.085, 14.225], [3.678, 1.448, 15.073], [9.046, 2.35, 9.908], [3.076, 2.492, 6.339], [6.884, 3.567, 12.198], [10.478, 5.574, 10.693], [6.43, 4.784, 8.984], [9.306, 7.921, 11.178], [9.149, 4.119, 7.997], [5.075, 7.836, 11.63], [2.651, 0.53, 7.874], [3.502, 8.198, 11.611], [9.586, 7.378, 6.983], [9.504, 0.503, 5.558], [8.792, 3.213, 5.558], [6.974, 1.133, 5.368], [3.438, 2.441, 11.472], [6.045, 9.573, 6.713], [4.575, 2.147, 10.302], [5.433, 1.809, 7.255], [8.686, 4.574, 6.503], [9.82, 0.619, 11.806], [8.583, 1.509, 11.164], [0.611, 4.421, 11.668], [1.196, 0.878, 8.508], [8.122, 2.524, 12.325], [10.424, 8.464, 6.086], [8.465, 2.495, 19.982], [10.234, 2.331, 18.075], [1.6, 4.994, 19.641], [5.063, 5.733, 14.314], [10.267, 1.126, 21.817], [3.21, 3.786, 19.338], [1.547, 10.144, 19.559], [8.477, 7.742, 19.877], [1.407, 1.159, 18.236], [10.296, 3.85, 19.444], [10.225, 9.039, 19.57], [6.809, 8.922, 15.791], [6.767, 4.905, 23.206], [1.111, 7.554, 15.829], [5.018, 8.857, 23.57], [5.009, 2.264, 19.813], [5.018, 7.489, 22.1], [3.007, 5.074, 17.469], [3.263, 3.655, 21.62], [6.767, 6.373, 21.811], [10.27, 3.655, 21.623], [10.266, 4.904, 23.208], [3.265, 1.126, 21.814], [6.901, 4.005, 19.38], [5.014, 3.608, 23.57], [1.52, 8.854, 23.572], [10.175, 10.376, 17.978], [10.266, 6.374, 21.815], [5.406, 10.265, 15.359], [1.519, 3.607, 23.582], [1.516, 0.797, 23.632], [8.517, 0.8, 23.631], [10.381, 7.776, 17.989], [8.513, 6.052, 23.629], [6.774, 3.653, 21.622], [5.018, 0.798, 23.624], [5.055, 8.018, 20.032], [5.017, 2.239, 22.099], [6.774, 8.902, 21.616], [8.432, 1.145, 18.29], [1.516, 7.489, 22.097], [1.516, 6.05, 23.629], [8.518, 7.491, 22.098], [1.546, 6.43, 18.137], [7.388, 2.914, 17.666], [6.572, 4.081, 13.714], [8.538, 10.234, 19.761], [1.533, 7.647, 19.934], [10.267, 10.151, 23.203], [3.257, 8.91, 19.525], [2.925, 8.989, 14.484], [6.311, 8.314, 17.727], [3.269, 6.375, 21.815], [6.769, 10.154, 23.202], [10.269, 8.903, 21.616], [4.918, 4.823, 19.293], [6.865, 8.977, 19.511], [1.527, 0.192, 16.408], [1.516, 2.242, 22.106], [8.519, 2.243, 22.104], [3.266, 10.15, 23.201], [8.522, 3.609, 23.581], [1.567, 2.433, 19.944], [8.654, 5.001, 19.528], [3.266, 4.903, 23.206], [6.77, 1.125, 21.812], [8.196, 5.088, 16.021], [5.019, 6.051, 23.632], [8.52, 8.857, 23.573], [4.998, 6.308, 17.52], [3.266, 8.902, 21.615], [8.116, 10.364, 16.604], [10.454, 4.299, 13.165], [10.085, 9.153, 16.308], [5.877, 2.098, 15.521], [8.709, 6.222, 17.574], [1.453, 3.405, 15.262], [7.842, 9.016, 13.867], [4.051, 0.195, 19.0], [5.057, 4.673, 16.117], [3.34, 7.591, 17.982], [3.34, 3.487, 15.899], [9.365, 9.152, 12.812], [2.961, 2.508, 17.678], [7.552, 3.333, 15.581], [5.049, 1.063, 15.317], [5.134, 1.003, 19.204], [6.808, 5.735, 18.166], [3.145, 6.336, 14.583], [10.46, 5.164, 17.752], [6.378, 0.509, 18.895], [2.056, 0.224, 14.534], [8.595, 7.8, 16.187], [5.648, 7.109, 15.684], [0.016, 9.761, 14.394]]}, "structure_after_r2SCAN": {"cell_angstrom": [10.5, 10.5, 29.0], "elements": "O Si Si Si O O O Si O O O O O O O Si O O Si Si O O Si O O Si O O Si O Si O Si O Si O O O Si O O O O O Si Si O O O Si O O O O Si O O Si O O O O O Si O Si O Si Si Si O O O O O Hf O Hf O O Hf Hf Hf Hf Hf O O O Hf O O O O Hf O Hf O O O O O O O O O O O O O Hf O Hf Hf O Hf Hf O O O O Hf Hf O O O Hf O O Hf O Hf Hf Hf O O O Hf O O O O Hf O O O Zr O Zr O O O O O Zr Zr O Zr B B O O O O Zr O O O", "tags": "11101010011010101100010010001110100001111110111101101010100001010011101011112111111121212122222122121222122212212221111121112221112222112212212111111111111111111111111", "positions_angstrom": [[1.754, 10.05, 12.128], [6.271, 10.074, 10.233], [2.028, 8.433, 11.706], [6.634, 8.382, 7.626], [6.024, 2.664, 10.996], [3.826, 2.789, 8.94], [7.609, 0.282, 10.772], [9.465, 2.589, 8.393], [0.504, 2.255, 7.929], [1.346, 7.536, 12.92], [1.263, 7.96, 10.365], [0.215, 10.23, 7.887], [5.771, 9.277, 11.52], [9.564, 5.928, 6.206], [5.085, 0.616, 9.833], [0.152, 10.073, 6.251], [0.701, 2.795, 11.121], [7.329, 4.882, 11.33], [8.408, 1.641, 5.956], [4.251, 2.934, 7.401], [5.741, 6.997, 7.627], [1.092, 1.653, 13.26], [5.97, 5.375, 7.548], [7.142, 5.053, 6.484], [5.727, 6.935, 10.357], [5.689, 0.572, 6.218], [8.088, 7.968, 7.082], [10.138, 7.206, 8.516], [0.956, 1.185, 11.601], [3.981, 3.842, 13.628], [6.05, 5.37, 10.459], [8.391, 1.663, 7.591], [3.596, 3.912, 12.07], [6.766, 9.087, 9.068], [2.854, 0.858, 6.264], [1.548, 0.157, 5.592], [4.211, 0.313, 5.548], [1.37, 0.739, 10.074], [10.408, 7.058, 10.132], [5.657, 7.036, 12.9], [4.73, 4.793, 11.269], [9.471, 2.528, 14.851], [2.271, 4.741, 11.755], [4.683, 4.481, 7.101], [2.217, 7.396, 14.374], [0.392, 2.964, 14.204], [3.74, 1.186, 14.816], [9.063, 2.317, 9.902], [3.076, 2.492, 6.339], [6.97, 3.498, 12.1], [10.569, 5.484, 10.654], [6.43, 4.784, 8.984], [9.321, 7.782, 11.106], [9.149, 4.119, 7.997], [5.148, 7.805, 11.618], [2.651, 0.53, 7.874], [3.558, 8.029, 11.502], [9.586, 7.378, 6.983], [9.504, 0.503, 5.558], [8.792, 3.213, 5.558], [6.974, 1.133, 5.368], [3.554, 2.382, 11.442], [6.045, 9.573, 6.713], [4.64, 2.119, 10.242], [5.433, 1.809, 7.255], [8.686, 4.574, 6.503], [9.87, 0.527, 11.732], [8.63, 1.432, 11.137], [0.712, 4.341, 11.637], [1.196, 0.878, 8.508], [8.17, 2.427, 12.309], [10.424, 8.464, 6.086], [8.627, 2.246, 19.766], [10.404, 2.101, 17.858], [1.746, 4.734, 19.432], [5.17, 5.64, 14.188], [10.431, 0.839, 21.589], [3.369, 3.53, 19.134], [1.727, 9.884, 19.323], [8.63, 7.485, 19.613], [1.572, 0.926, 18.028], [10.456, 3.606, 19.228], [10.4, 8.804, 19.363], [6.929, 8.755, 15.618], [6.931, 4.618, 22.977], [1.222, 7.341, 15.644], [5.182, 8.57, 23.342], [5.182, 2.002, 19.598], [5.182, 7.202, 21.871], [3.179, 4.817, 17.306], [3.427, 3.368, 21.391], [6.931, 6.086, 21.583], [10.434, 3.367, 21.394], [10.43, 4.616, 22.98], [3.429, 0.838, 21.586], [7.053, 3.776, 19.199], [5.178, 3.321, 23.342], [1.684, 8.567, 23.343], [10.318, 10.155, 17.808], [10.43, 6.086, 21.587], [5.621, 10.207, 15.198], [1.683, 3.32, 23.354], [1.68, 0.509, 23.404], [8.681, 0.513, 23.403], [10.534, 7.545, 17.791], [8.677, 5.765, 23.401], [6.938, 3.365, 21.394], [5.182, 0.511, 23.396], [5.214, 7.697, 19.785], [5.182, 1.952, 21.87], [6.938, 8.615, 21.388], [8.599, 0.91, 18.097], [1.68, 7.201, 21.868], [1.68, 5.763, 23.401], [8.682, 7.204, 21.869], [1.702, 6.169, 17.924], [7.53, 2.698, 17.478], [6.606, 3.97, 13.606], [8.704, 9.987, 19.579], [1.697, 7.381, 19.714], [10.431, 9.864, 22.974], [3.424, 8.653, 19.304], [3.033, 8.808, 14.296], [6.455, 8.121, 17.547], [3.433, 6.087, 21.587], [6.933, 9.867, 22.973], [10.433, 8.616, 21.387], [5.075, 4.569, 19.128], [7.03, 8.751, 19.317], [1.656, -0.095, 16.241], [1.68, 1.954, 21.878], [8.683, 1.956, 21.876], [3.43, 9.863, 22.973], [8.686, 3.321, 23.352], [1.723, 2.172, 19.732], [8.821, 4.752, 19.344], [3.43, 4.616, 22.978], [6.935, 0.838, 21.583], [8.277, 4.926, 15.871], [5.183, 5.763, 23.404], [8.684, 8.57, 23.344], [5.168, 6.142, 17.409], [3.43, 8.615, 21.386], [8.274, 10.163, 16.411], [10.625, 4.209, 13.16], [10.21, 8.931, 16.142], [5.675, 2.116, 15.528], [8.857, 6.045, 17.455], [1.635, 3.178, 15.205], [7.881, 8.894, 13.709], [4.262, -0.09, 18.802], [5.251, 4.574, 15.976], [3.458, 7.375, 17.743], [3.625, 3.232, 15.745], [9.412, 9.039, 12.683], [3.156, 2.224, 17.506], [7.623, 3.213, 15.46], [5.089, 0.933, 15.177], [5.32, 0.753, 18.984], [6.967, 5.549, 18.049], [3.258, 6.179, 14.363], [10.59, 4.949, 17.547], [6.57, 0.28, 18.675], [2.129, 0.027, 14.365], [8.702, 7.604, 16.017], [5.736, 6.982, 15.557], [0.08, 9.58, 14.242]]}, "run_times": ["melt and quench of 2 cells with the learned potential PET-MAD, 64 runs (167 atoms): 2,121 to 6,222 s each on 4 vCPUs (AMD EPYC, Intel Xeon).", "r²SCAN relaxation, 128 runs (167 atoms): 126 to 1,137 s each on 16 vCPUs (AMD EPYC, Intel Xeon).", "HSE06 single point, 4 runs (167 atoms): 639 to 1,405 s each on 16 vCPUs (AMD EPYC, Intel Xeon)."]}